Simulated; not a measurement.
{"material": "amorphous SiO₂/largely crystalline HfO₂ with an oxide layer of 75% Th and 25% B", "family": "dipole layers between amorphous silica and largely crystalline hafnia", "design": {"dopant": "B", "codopant": "Th", "share": 75}, "added_cations_1e14_per_cm2": {"B": 1.81, "Th": 5.44}, "method": "Learned potentials made this structure. NEP89 quenched the two films, and PET-MAD relaxed them, and then, with every mass set to 25 u, melted the middle of the stack at 5000 K, held it at 3200 K for 4.5 ps, cooled it to 1400 K in 9 ps and then to 100 K, and relaxed it. r²SCAN at 500 eV (PAW, Γ point, dipole correction) then relaxed it for up to 12 steps, towards 0.12 eV/Å. Atoms tagged 0 stayed where the potentials put them, and those tagged 2 moved as one body. The undoped stacks' and crystalline oxides' values were calculated beforehand in the DFT code, with the same PAW files. A threshold shift is the vacuum step of a blank, which is the same stack with a layer of HfO₂, less this stack's.", "check_against_measurements": "This method missed its check: for six elements, differences between mean shifts were 0.32 V off, where 0.25 was allowed and predicting no change gives 0.44. That supports a large change's direction, and not its size. The other quantities are unchecked. No measured shift was compared for B. No measured shift was compared for Th.", "limits": "There is no silicon channel, gate metal or fixed charge, and the layer was put at the interface by hand. The potentials have no explicit long-range electrostatics. PET-MAD's energies favour large dipoles more than r²SCAN's do, so it probably exaggerates differences between layers. The slab's free faces can set its gap. The melt's height is fixed by an assumed volume for each oxide, which the added thickness mostly repeats.", "note": "This is one small glass. Its step scatters from glass to glass by 0.6 to 1.2 V, depending on the layer, so only the mean of many is a prediction. A state's shares are as the DFT code divides it among the atoms, and another division would give other shares.", "zero_of_the_shifts": "The blank only adds HfO₂ to HfO₂, which should shift nothing, yet its vacuum step lies 0.26 ± 0.05 V from that of the stack with no layer, for an unknown cause. So the zero of these shifts is unsure by about that much, and those from the blank were mostly more negative than the measured ones.", "threshold_shift_of_all_cells_V": {"mean": -0.376, "standard_error": 0.064, "cells": 128, "mean_from_the_stack_with_no_layer": -0.111}, "r2SCAN": {"vacuum_step_hafnia_less_silica_eV": -1.106, "slab_gap_eV": 4.403, "highest_filled_state_shares": {"O": 0.95, "Si": 0.0, "Hf": 0.04, "B": 0.0, "Th": 0.0}, "lowest_empty_state_shares": {"O": 0.39, "Si": 0.0, "Hf": 0.54, "B": 0.0, "Th": 0.07}, "threshold_shift_V": -0.065, "largest_force_left_eV_per_angstrom": 0.116, "dopants": {"B": {"effective_coordination_number": 2.96, "oxygen_bond_angstrom": 1.375, "share_of_its_oxygens_on_Si": 0.0, "share_of_its_oxygens_on_Hf": 1.0}, "Th": {"effective_coordination_number": 6.09, "oxygen_bond_angstrom": 2.368, "share_of_its_oxygens_on_Si": 0.31, "share_of_its_oxygens_on_Hf": 0.74}}, "Si_O_Si_bridges": 43, "oxygens_on_one_Si": 10, "O_O_bonds": 0}, "structure_from_the_learned_potentials": {"cell_angstrom": [10.5, 10.5, 29.0], "elements": "O O O O O Si Si O O O O O O O Si O O Si O O O Si Si Si Si O O Si O O O Si O Si O O O O O O O Si O O O Si O Si O O Si Si O O Si O Si O O Si Si O O O Si O Si O O Si O Si Hf Hf Hf Hf Hf O O O O Hf O O Hf O Hf Hf Hf O O O O Hf O Hf O O O O O O O O O O O O O O O Hf Hf O Hf O Hf O O O Hf O Hf O O O O Hf O Hf O Hf Hf Hf O O O O O O O O O Hf O O O O B Th Th O O O O Th B O Th Th O O O O O O Th", "tags": "11101111001111100001111010001011000001101101100001000001001011000110000121212121212221212211122211122221221121121221221211112211111121221221221111111111111111111111111", "positions_angstrom": [[3.667, 8.236, 14.714], [2.303, 7.651, 10.098], [2.094, 4.562, 9.882], [6.349, 4.383, 5.558], [6.96, 9.056, 8.974], [2.948, 7.367, 11.539], [1.656, 4.636, 11.466], [4.57, 7.16, 11.358], [3.03, 7.819, 5.91], [0.044, 4.913, 8.288], [10.417, 0.304, 9.756], [9.827, 1.833, 11.867], [8.194, 10.356, 11.093], [6.383, 5.313, 11.395], [4.771, 7.094, 14.915], [4.617, 9.996, 6.078], [5.6, 1.878, 5.564], [1.66, 4.864, 8.344], [2.139, 3.711, 7.312], [2.142, 6.066, 12.068], [7.162, 7.874, 11.29], [6.434, 3.709, 11.373], [2.48, 8.97, 9.203], [7.954, 4.515, 5.822], [6.042, 6.756, 10.808], [3.749, 8.804, 8.259], [10.024, 2.492, 7.244], [2.183, 3.877, 5.691], [6.338, 3.074, 9.872], [4.959, 3.397, 7.637], [2.685, 8.636, 12.479], [9.415, 3.28, 11.231], [3.728, 3.622, 5.261], [8.817, 10.15, 5.958], [9.662, 0.844, 5.226], [1.021, 2.878, 5.096], [1.15, 9.013, 8.257], [2.318, 3.559, 12.442], [6.24, 6.605, 9.194], [2.187, 6.271, 7.749], [7.968, 3.432, 11.998], [3.846, 0.604, 10.95], [5.723, 0.973, 8.037], [9.351, 8.499, 9.705], [2.704, 10.25, 10.152], [6.803, 7.678, 8.109], [1.872, 5.429, 5.283], [10.202, 9.527, 8.74], [5.679, 7.827, 6.94], [5.17, 10.263, 11.366], [5.149, 3.364, 6.01], [10.038, 2.383, 5.616], [9.385, 9.998, 7.459], [8.171, 4.303, 7.437], [5.798, 0.552, 6.454], [4.119, 1.857, 9.914], [9.48, 3.697, 8.185], [8.848, 3.365, 5.076], [2.943, 0.708, 15.069], [4.233, 8.568, 6.745], [7.88, 8.969, 10.307], [9.153, 3.148, 9.656], [7.244, 10.468, 6.075], [8.555, 5.945, 5.305], [9.135, 7.288, 6.025], [0.016, 4.412, 11.538], [5.276, 2.326, 8.861], [8.223, 7.359, 7.384], [0.26, 7.228, 6.202], [1.817, 6.752, 6.238], [8.934, 8.699, 5.223], [9.773, 0.316, 11.242], [1.092, 1.298, 23.488], [8.177, 3.119, 18.405], [3.687, 3.048, 22.403], [2.838, 8.246, 19.755], [8.935, 6.548, 22.38], [7.471, 8.671, 16.665], [2.571, 4.797, 22.108], [9.12, 6.483, 20.201], [7.816, 4.799, 22.095], [5.756, 1.295, 16.641], [5.058, 3.052, 23.876], [7.5, 10.042, 23.913], [6.352, 1.296, 23.499], [7.016, 4.726, 17.809], [3.688, 6.55, 22.4], [0.06, 4.992, 19.704], [8.933, 10.048, 22.379], [2.244, 3.046, 23.924], [1.715, 1.332, 17.707], [3.777, 6.55, 20.319], [5.342, 6.929, 16.463], [6.352, 4.798, 23.496], [10.302, 3.048, 23.855], [1.097, 4.796, 23.49], [10.255, 1.454, 15.059], [9.232, 3.205, 20.202], [7.611, 10.054, 14.073], [5.097, 1.304, 21.918], [5.098, 8.298, 21.916], [7.501, 6.548, 23.911], [2.243, 6.548, 23.917], [3.906, 2.872, 20.15], [7.817, 8.297, 22.092], [10.344, 1.301, 21.898], [6.529, 2.66, 19.454], [1.99, 3.597, 16.385], [10.345, 8.302, 21.9], [1.239, 9.483, 19.567], [9.239, 10.028, 20.213], [6.354, 8.296, 23.495], [5.644, 4.838, 16.33], [7.5, 3.049, 23.913], [1.096, 8.299, 23.488], [10.064, 8.395, 17.595], [3.686, 10.051, 22.399], [5.056, 10.051, 23.871], [4.286, 4.773, 18.005], [2.242, 10.049, 23.92], [0.169, 2.886, 16.472], [3.666, 8.72, 18.013], [5.124, 1.228, 19.843], [6.22, 7.342, 19.16], [10.303, 6.549, 23.854], [5.056, 6.55, 23.876], [6.175, 0.066, 18.461], [10.049, 8.248, 19.604], [10.065, 8.678, 15.16], [5.834, 8.645, 17.769], [9.42, 3.933, 15.14], [3.002, 3.196, 18.134], [8.934, 3.049, 22.38], [2.956, 10.389, 16.954], [2.569, 1.3, 22.105], [10.345, 4.796, 21.902], [1.432, 3.506, 19.359], [2.572, 8.302, 22.107], [5.095, 4.803, 21.917], [3.82, 10.074, 20.314], [10.3, 10.054, 23.853], [7.816, 1.298, 22.102], [9.812, 4.395, 17.899], [8.042, 8.194, 14.947], [4.505, 5.498, 14.621], [7.587, 2.053, 16.557], [10.495, 9.936, 12.356], [8.492, 6.208, 15.022], [0.128, 8.751, 16.433], [8.204, 1.879, 14.321], [5.219, 9.882, 13.578], [5.388, 3.106, 12.412], [5.811, 1.416, 14.506], [9.67, 1.782, 17.927], [4.986, 10.014, 16.178], [1.496, 9.805, 13.92], [8.374, 4.871, 15.06], [1.144, 6.818, 19.564], [3.779, 2.886, 13.909], [0.388, 1.159, 19.653], [4.745, 3.05, 16.119], [6.099, 7.746, 14.122], [7.13, 4.244, 14.965], [1.412, 9.283, 16.333], [4.143, 1.435, 17.974], [3.3, 0.948, 12.493], [5.664, 5.337, 19.704]]}, "structure_after_r2SCAN": {"cell_angstrom": [10.5, 10.5, 29.0], "elements": "O O O O O Si Si O O O O O O O Si O O Si O O O Si Si Si Si O O Si O O O Si O Si O O O O O O O Si O O O Si O Si O O Si Si O O Si O Si O O Si Si O O O Si O Si O O Si O Si Hf Hf Hf Hf Hf O O O O Hf O O Hf O Hf Hf Hf O O O O Hf O Hf O O O O O O O O O O O O O O O Hf Hf O Hf O Hf O O O Hf O Hf O O O O Hf O Hf O Hf Hf Hf O O O O O O O O O Hf O O O O B Th Th O O O O Th B O Th Th O O O O O O Th", "tags": "11101111001111100001111010001011000001101101100001000001001011000110000121212121212221212211122211122221221121121221221211112211111121221221221111111111111111111111111", "positions_angstrom": [[3.982, 7.612, 14.554], [2.345, 7.668, 10.126], [2.118, 4.571, 9.878], [6.349, 4.383, 5.558], [6.95, 9.062, 8.961], [3.028, 7.342, 11.542], [1.718, 4.627, 11.48], [4.64, 7.059, 11.341], [3.03, 7.819, 5.91], [0.044, 4.913, 8.288], [10.437, 0.348, 9.667], [9.961, 1.786, 11.809], [8.204, 10.422, 11.036], [6.515, 5.25, 11.374], [5.118, 6.521, 14.712], [4.617, 9.996, 6.078], [5.6, 1.878, 5.564], [1.66, 4.864, 8.344], [2.139, 3.711, 7.312], [2.163, 6.083, 12.063], [7.173, 7.885, 11.274], [6.524, 3.632, 11.347], [2.48, 8.968, 9.198], [7.954, 4.515, 5.822], [6.122, 6.682, 10.798], [3.749, 8.804, 8.259], [10.024, 2.492, 7.244], [2.183, 3.877, 5.691], [6.393, 3.053, 9.825], [4.959, 3.397, 7.637], [2.942, 8.638, 12.49], [9.5, 3.25, 11.216], [3.728, 3.622, 5.261], [8.817, 10.15, 5.958], [9.662, 0.844, 5.226], [1.021, 2.878, 5.096], [1.15, 9.013, 8.257], [2.412, 3.573, 12.444], [6.293, 6.577, 9.184], [2.187, 6.271, 7.749], [8.048, 3.312, 11.951], [3.846, 0.579, 10.909], [5.723, 0.973, 8.037], [9.345, 8.526, 9.72], [2.673, 10.274, 10.102], [6.803, 7.678, 8.109], [1.872, 5.429, 5.283], [10.202, 9.527, 8.74], [5.679, 7.827, 6.94], [5.147, 10.185, 11.289], [5.149, 3.364, 6.01], [10.038, 2.383, 5.616], [9.385, 9.998, 7.459], [8.171, 4.303, 7.437], [5.798, 0.552, 6.454], [4.134, 1.853, 9.896], [9.48, 3.697, 8.185], [8.848, 3.365, 5.076], [3.36, 0.079, 14.872], [4.233, 8.568, 6.745], [7.865, 9.004, 10.293], [9.209, 3.121, 9.649], [7.244, 10.468, 6.075], [8.555, 5.945, 5.305], [9.135, 7.288, 6.025], [0.076, 4.389, 11.552], [5.288, 2.326, 8.856], [8.223, 7.359, 7.384], [0.26, 7.228, 6.202], [1.817, 6.752, 6.238], [8.934, 8.699, 5.223], [9.824, 0.292, 11.144], [1.613, 0.676, 23.195], [8.602, 2.511, 18.111], [4.208, 2.426, 22.11], [3.292, 7.625, 19.478], [9.456, 5.926, 22.087], [7.885, 8.056, 16.358], [3.091, 4.175, 21.815], [9.6, 5.864, 19.918], [8.336, 4.177, 21.803], [6.12, 0.706, 16.361], [5.578, 2.43, 23.584], [8.02, 9.42, 23.62], [6.872, 0.675, 23.207], [7.46, 4.147, 17.568], [4.208, 5.928, 22.108], [0.527, 4.384, 19.408], [9.454, 9.426, 22.086], [2.765, 2.424, 23.632], [2.186, 0.761, 17.454], [4.276, 5.95, 20.037], [5.778, 6.34, 16.225], [6.873, 4.176, 23.204], [10.823, 2.426, 23.562], [1.617, 4.174, 23.197], [10.668, 0.983, 14.746], [9.724, 2.59, 19.891], [7.909, 9.596, 13.868], [5.618, 0.682, 21.625], [5.618, 7.676, 21.624], [8.022, 5.926, 23.618], [2.763, 5.926, 23.624], [4.365, 2.234, 19.835], [8.337, 7.676, 21.8], [10.865, 0.68, 21.606], [7.001, 2.035, 19.185], [2.432, 3.0, 15.981], [10.866, 7.68, 21.607], [1.717, 8.887, 19.209], [9.738, 9.42, 19.914], [6.874, 7.674, 23.202], [6.057, 4.275, 16.118], [8.021, 2.427, 23.62], [1.617, 7.677, 23.195], [10.434, 7.713, 17.326], [4.206, 9.429, 22.107], [5.577, 9.429, 23.579], [4.728, 4.226, 17.796], [2.762, 9.427, 23.628], [0.549, 2.451, 16.158], [4.12, 8.069, 17.741], [5.59, 0.596, 19.554], [6.717, 6.797, 18.898], [10.824, 5.927, 23.562], [5.577, 5.928, 23.584], [6.643, -0.524, 18.154], [10.524, 7.627, 19.316], [10.343, 8.215, 14.926], [6.291, 8.056, 17.499], [9.784, 3.441, 14.843], [3.506, 2.58, 17.827], [9.454, 2.427, 22.087], [3.348, 9.722, 16.715], [3.09, 0.678, 21.812], [10.865, 4.174, 21.609], [1.907, 2.956, 18.986], [3.092, 7.68, 21.814], [5.616, 4.181, 21.624], [4.319, 9.44, 20.027], [10.821, 9.432, 23.561], [8.336, 0.676, 21.809], [10.232, 3.841, 17.597], [8.339, 7.698, 14.586], [4.815, 4.919, 14.464], [7.946, 1.489, 16.291], [10.488, 9.81, 12.192], [8.845, 5.704, 14.568], [0.442, 8.189, 16.181], [8.389, 1.364, 14.035], [5.264, 9.37, 13.43], [5.482, 2.976, 12.341], [6.105, 0.924, 14.258], [10.117, 1.234, 17.571], [5.398, 9.402, 15.909], [1.466, 9.75, 13.829], [8.74, 4.377, 14.729], [1.618, 6.21, 19.286], [3.875, 2.661, 13.824], [0.826, 0.559, 19.313], [5.096, 2.497, 15.992], [6.374, 7.224, 13.871], [7.495, 3.728, 14.739], [1.686, 8.804, 16.122], [4.565, 0.768, 17.723], [3.227, 0.942, 12.387], [6.162, 4.784, 19.441]]}, "run_times": ["melt and quench of 2 cells with the learned potential PET-MAD, 64 runs (167 atoms): 2,367 to 5,486 s each on 4 vCPUs (AMD EPYC, Intel Xeon).", "r²SCAN relaxation, 128 runs (167 atoms): 151 to 1,305 s each on 16 vCPUs (AMD EPYC, Intel Xeon).", "HSE06 single point, 4 runs (167 atoms): 779 to 1,494 s each on 16 vCPUs (AMD EPYC, Intel Xeon)."]}